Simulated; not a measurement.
{"material": "amorphous Al₂O₃", "defect": "P in place of O", "method": "These results are calculated by density functional theory, in the hybrid HSE06 unless a key names another functional. The film is modelled by 6 periodic cells, with no surface, which were chosen from 8 for a low energy and a wide gap. First the learned potential PET-MAD-S 1.6 quenched them from the melt at about 60 K/ps, with springs to keep hot anions from pairing. r²SCAN then aged each by keeping whichever of over 100 local disturbances lowered it, and r²SCAN+rVV10 relaxed it to zero stress. Plain r²SCAN then relaxed its atoms once more. Each site is a random O atom of a cell. The film only relaxes about the defect, and isn't melted or annealed with it, so an impurity that was there during growth may be bonded otherwise. Our plane-wave PAW DFT code relaxed each charge at fixed volume and spin, first in r²SCAN (500 eV) from distorted starts and from the neighbouring charges' structures, and then in HSE06 (450 eV) from the best of those, at the k-point (¼, ¼, ¼), with Γ too for the band edges. Spin–orbit coupling and zero-point motion are left out. Charged cells have Kumagai and Oba's correction, and vertical levels that of Gake et al., both in our own code, with the film's dielectric constants from perturbation theory in r²SCAN, at Γ in one to three of its cells.", "known_error": "In our tests, mostly on vacancies, H and main-group guests in oxides and nitrides, a site's thermodynamic level in HSE06 moved by 0.05 eV in VASP at the same structures (root mean square), by 0.2 in a cell four times as large, and by 0.2 with 60% more starts, which moved a mean of six sites by 0.1. Most hardly moved, and a few by 1 eV or more. Those starts moved HSE06's vertical levels by 0.4 eV, and formation energies in both HSE06 and r²SCAN by 0.2, apart from two sites in Si₃N₄. Where we compared them, HSE06's gaps of such cells lay from about 1.5 eV under measured ones (SiO₂ and AlN) to about 1 over (Nb₂O₅), so whether a level near an edge is in a real film's gap isn't settled.", "check_against_measurements": "In HSE06, eleven vertical levels in amorphous oxides were 0.9 eV from measured absorption, photoemission and detrapping energies (root mean square), which misses our bar of 0.6, though an absorption also has the attraction that these leave out. The error in a change was 1.2 eV, against 2.1 for predicting none. HSE06's thermodynamic levels in two silicate glasses failed against redox potentials in melts: under 80% of pairs were in order, and changes were worse than predicting none. A melt compensates each charge and these cells don't, and the errors follow the defect's charge, by about 1 eV for each unit.", "definitions": "A level is the Fermi level at which two relaxed charges are equal in energy, whatever barrier lies between them. A vertical level keeps the atoms of its first charge, and has no attraction between electron and hole. Each method's edges are its own highest filled and lowest empty levels of the same cell with nothing added. They can be tail states, and they and the film's own traps can lie on the miscoordinated atoms that a fast quench leaves. U is the level at which a charge gains an electron less that at which it loses one. It is given only at sites where every carrier is on or beside the defect, so its mean needn't be the difference of the mean levels. A carrier counts as spread if under about half of it lies in a sphere of 15 atoms' volume. So small a cell can't hold a shallow, hydrogen-like state. A state with no unpaired electron is spin-restricted. Each method has its own state of each charge, which is the lowest that it found, except that one with a spread carrier has to be 0.7 eV lower to count, and one with a carrier trapped elsewhere 0.5 eV. Charges that weren't tried can be lower, as the film itself can trap further carriers. A bond is any contact within 0.45 Å of the covalent radii's sum that no third atom bridges at over 80°. Formation energies have the Fermi level at the method's own valence edge, and exchange atoms with black P and O₂ molecules. They leave out what the glass itself gained, where undoing the defect shows a gain. An atom's spin or share is that in its Voronoi cell.", "charges_tried": ["+1", "0", "−1"], "site": "3 of 6", "place_angstrom": [2.33, 3.29, 8.04], "bonds_of_the_O_that_was_there_in_r2scan": "Al at 1.76, Al at 1.77, Al at 1.85 Å", "the_host_cells_atoms_by_number_of_bonds_in_r2scan": {"Al": {"4": 24, "5": 19, "6": 1}, "O": {"2": 4, "3": 59, "4": 3}}, "structure_before_relaxing_made_from_the_r2scan_host": {"lattice_angstrom": [[10.36, -0.039, 0.271], [-0.034, 10.699, -0.003], [0.277, 0.0, 10.578]], "positions_angstrom": {"Al1": [6.64, 3.49, 2.89], "Al2": [4.87, 0.6, 7.61], "Al3": [2.27, 4.06, 1.76], "Al4": [3.29, 3.56, 9.6], "Al5": [0.26, 8.84, 6.88], "Al6": [3.86, 2.22, 3.16], "Al7": [3.17, 7.87, 3.93], "Al8": [5.97, -0.2, 2.23], "Al9": [10.06, 8.43, 10.14], "Al10": [8.07, 2.17, 9.55], "Al11": [4.71, -0.04, 4.65], "Al12": [8.14, 10.13, 8.16], "Al13": [0.46, 6.26, 5.13], "Al14": [3.46, 5.35, 4.43], "Al15": [5.37, 5.02, 0.51], "Al16": [1.55, 4.8, 7.58], "Al17": [7.13, 4.72, 5.48], "Al18": [10.1, 0.79, 10.67], "Al19": [1.89, 7.46, 0.78], "Al20": [8.29, 7.27, 4.02], "Al21": [7.85, 9.95, 4.78], "Al22": [5.95, 6.98, 3.01], "Al23": [2.87, 0.37, 9.79], "Al24": [0.23, 5.87, 2.11], "Al25": [1.54, 1.74, 7.71], "Al26": [4.91, 2.13, 0.48], "Al27": [2.73, 7.64, 8.69], "Al28": [7.89, 6.03, 0.9], "Al29": [6.01, 8.45, 6.64], "Al30": [8.56, 1.35, 2.71], "Al31": [9.77, 3.57, 4.16], "Al32": [2.48, 9.98, 6.29], "Al33": [5.62, 10.11, 9.77], "Al34": [0.95, 1.42, 2.79], "Al35": [4.57, 7.96, 0.97], "Al36": [2.71, 10.08, 2.18], "Al37": [9.54, 3.67, 7.27], "Al38": [4.51, 5.61, 7.4], "Al39": [10.14, 9.27, 2.44], "Al40": [4.81, 3.06, 5.75], "Al41": [7.15, 7.49, 9.43], "Al42": [9.93, 0.85, 5.75], "Al43": [10.46, 4.06, 10.46], "Al44": [6.22, 3.58, 8.28], "O45": [9.73, 6.1, 3.99], "O46": [8.01, 3.18, 8.09], "O47": [0.76, 10.31, 5.93], "O48": [9.71, 9.16, 8.56], "O49": [5.12, 10.07, 6.33], "O50": [7.03, 6.0, 4.34], "O51": [5.39, 2.39, 2.24], "O52": [5.5, 8.72, 2.36], "O53": [8.98, 8.91, 3.73], "O54": [2.1, 6.56, 4.51], "O55": [1.24, 0.91, 9.28], "O56": [1.8, 3.81, 10.6], "O57": [6.08, 3.57, 4.6], "O58": [1.96, 5.85, 1.54], "O59": [8.75, 4.0, 5.64], "O60": [3.99, 3.88, 0.65], "O61": [2.33, 10.07, 0.54], "O62": [8.89, 0.64, 4.27], "O63": [9.52, 5.29, 1.0], "O64": [4.83, 7.33, 7.3], "O65": [8.72, 0.54, 9.47], "O66": [9.81, 9.76, 0.74], "O67": [3.24, 9.4, 4.8], "O68": [7.5, 0.5, 1.72], "O69": [6.82, 5.84, 10.0], "O70": [4.52, 6.76, 4.11], "O71": [0.61, 4.18, 2.72], "O72": [6.48, 0.24, 8.48], "O73": [6.27, 4.9, 6.99], "O74": [6.35, -0.06, 4.04], "O75": [3.4, 4.04, 3.31], "O76": [10.36, 2.04, 7.15], "O77": [5.26, 6.37, 12.15], "O78": [8.5, 10.51, 6.46], "O79": [2.94, 0.8, 7.09], "O80": [3.82, 1.87, 9.85], "O81": [7.62, 7.09, 2.31], "O82": [2.41, 2.12, 2.14], "O83": [4.13, 1.72, 4.85], "O84": [1.13, 10.33, 2.92], "O85": [2.72, 6.01, 7.96], "O86": [10.08, 7.45, 6.29], "O87": [6.79, 4.61, 1.56], "O88": [3.88, 4.59, 5.97], "O89": [6.04, 8.53, 10.32], "O90": [5.19, 0.34, 0.63], "O91": [4.09, 0.24, 2.92], "O92": [7.08, 8.35, 5.21], "O93": [0.41, 2.14, 4.32], "O94": [2.04, 8.68, 7.39], "O95": [2.98, 8.29, 2.2], "O96": [10.09, 1.34, 1.84], "O97": [8.33, 3.04, 3.17], "O98": [6.45, 2.78, 9.97], "O99": [4.09, 10.17, 8.88], "O100": [7.21, 8.49, 7.98], "O101": [10.36, 4.52, 8.72], "O102": [8.67, 7.4, 10.3], "O103": [3.35, 7.56, -0.3], "O104": [0.7, 4.76, 6.04], "O105": [5.34, 2.32, 7.24], "O106": [1.25, 7.65, 9.76], "O107": [4.68, 4.48, 8.83], "O108": [9.48, 2.62, 10.47], "O109": [10.73, 7.66, 2.03], "P110": [2.33, 3.29, 8.04]}}, "gap_in_hse06_ev": 5.53, "gap_in_r2scan_ev": 4.41, "levels": [{"charges": "+1/0", "above_valence_edge_in_hse06_ev": 2.89, "below_conduction_edge_in_hse06_ev": 2.64, "above_valence_edge_in_r2scan_ev": 1.89}, {"charges": "0/−1", "above_valence_edge_in_hse06_ev": 2.69, "below_conduction_edge_in_hse06_ev": 2.84, "above_valence_edge_in_r2scan_ev": 1.9}, {"charges": "+1/−1", "above_valence_edge_in_hse06_ev": 2.79, "below_conduction_edge_in_hse06_ev": 2.74, "above_valence_edge_in_r2scan_ev": 1.9}], "vertical_levels": [{"from_charge": "+1", "to_charge": "0", "above_valence_edge_in_hse06_ev": 5.57, "below_conduction_edge_in_hse06_ev": -0.05, "notes_on_hse06": ["Here it lies within the conduction band."]}, {"from_charge": "0", "to_charge": "+1", "above_valence_edge_in_hse06_ev": 0.41, "below_conduction_edge_in_hse06_ev": 5.11}, {"from_charge": "0", "to_charge": "−1", "above_valence_edge_in_hse06_ev": 4.32, "below_conduction_edge_in_hse06_ev": 1.21}, {"from_charge": "−1", "to_charge": "0", "above_valence_edge_in_hse06_ev": 1.23, "below_conduction_edge_in_hse06_ev": 4.29}], "u_by_charge_in_hse06_ev": {"0": -0.2}, "states_in_hse06": [{"charge": "+1", "unpaired_electrons": 0, "carriers": "on or beside the defect", "lowest_of_the_charges_tried_at_fermi_levels": "below 2.79 eV", "formation_energy_in_r2scan_ev": 6.11, "correction_included_in_hse06_ev": 0.28, "bonds_of_the_added_P": "O at 1.70, Al at 2.27, Al at 2.45, Al at 2.46 Å", "new_bonds_between_anions": ["O79–P110 at 1.70 Å"], "other_minima": [{"uncorrected_energy_over_this_in_hse06_ev": 1.08, "unpaired_electrons": 2}], "unpaired_electrons_tried_in_either_method": [0, 2], "starts": {"HSE06": 2, "r²SCAN": 13}, "largest_force_ev_per_angstrom": 0.037, "relaxed_positions_of_atoms_that_moved_over_0.15_angstrom": {"Al2": [5.14, 0.81, 7.61], "Al4": [3.41, 3.59, 9.7], "Al5": [0.5, 9.05, 6.91], "Al23": [2.89, 0.46, 9.46], "Al25": [0.8, 1.31, 7.52], "Al27": [2.5, 7.53, 8.89], "Al29": [6.26, 8.45, 6.6], "Al32": [3.72, 9.13, 6.9], "Al36": [2.67, 10.19, 1.97], "Al37": [9.48, 3.86, 7.26], "Al38": [4.51, 5.76, 7.35], "Al40": [4.65, 3.12, 5.77], "Al42": [9.67, 0.94, 5.72], "Al44": [6.26, 3.83, 8.32], "O46": [8.02, 3.54, 8.25], "O47": [0.62, 10.71, 6.31], "O59": [8.68, 4.16, 5.65], "O61": [2.41, 10.2, 0.31], "O64": [4.75, 7.6, 7.09], "O67": [3.4, 9.25, 5.05], "O73": [6.29, 5.22, 7.05], "O76": [9.79, 2.11, 7.11], "O78": [8.33, 10.47, 6.41], "O79": [3.3, 1.14, 7.6], "O86": [10.4, 7.7, 6.22], "O88": [3.97, 4.84, 5.91], "O94": [2.16, 8.73, 7.61], "O99": [4.15, 10.03, 8.66], "O101": [10.49, 4.46, 8.75], "O105": [5.57, 2.51, 7.19], "O106": [1.11, 7.52, 9.9], "P110": [2.61, 2.58, 7.01]}}, {"charge": "0", "unpaired_electrons": 1, "carriers": "on or beside the defect", "formation_energy_in_r2scan_ev": 8.0, "bonds_of_the_added_P": "Al at 2.23, Al at 2.29, Al at 2.32 Å", "atoms_with_most_spin": [{"atom": "P110", "spin": 0.67}], "other_minima": [{"uncorrected_energy_over_this_in_hse06_ev": 0.13, "unpaired_electrons": 1}], "unpaired_electrons_tried_in_either_method": [1], "starts": {"HSE06": 2, "r²SCAN": 16}, "largest_force_ev_per_angstrom": 0.041, "relaxed_positions_of_atoms_that_moved_over_0.15_angstrom": {"Al2": [4.97, 0.95, 7.73], "Al4": [3.42, 3.48, 9.6], "Al5": [0.46, 9.13, 6.82], "Al10": [8.16, 2.29, 9.48], "Al13": [0.43, 6.57, 5.06], "Al16": [1.46, 5.25, 7.63], "Al23": [2.85, 0.28, 9.42], "Al25": [1.3, 1.29, 7.37], "Al26": [5.03, 1.99, 0.42], "Al27": [2.78, 7.84, 8.9], "Al29": [6.18, 8.52, 6.61], "Al32": [3.56, 9.42, 6.89], "Al33": [5.48, 9.92, 9.77], "Al36": [2.68, 10.16, 2.04], "Al37": [9.58, 3.9, 7.27], "Al38": [4.52, 5.8, 7.37], "Al42": [9.73, 1.02, 5.8], "Al44": [6.31, 3.85, 8.3], "O46": [8.06, 3.49, 8.17], "O47": [0.71, 10.76, 6.19], "O49": [5.21, 10.18, 6.45], "O53": [8.86, 9.0, 3.54], "O55": [1.16, 0.81, 9.11], "O60": [4.08, 3.67, 0.59], "O61": [2.35, 10.29, 0.4], "O64": [4.76, 7.59, 7.04], "O67": [3.41, 9.31, 5.03], "O72": [6.34, 0.19, 8.6], "O73": [6.31, 5.17, 7.0], "O76": [10.11, 2.19, 7.16], "O78": [8.34, 10.6, 6.47], "O79": [3.16, 0.5, 7.43], "O80": [4.09, 1.66, 9.56], "O85": [2.82, 6.26, 8.02], "O86": [10.26, 8.01, 5.93], "O88": [3.99, 4.76, 5.91], "O90": [5.13, 0.19, 0.65], "O99": [3.95, 9.5, 8.89], "O101": [10.43, 4.64, 8.84], "O103": [3.34, 7.44, -0.15], "O104": [0.4, 5.28, 6.24], "O105": [5.52, 2.54, 7.2], "O107": [4.77, 4.66, 8.9], "P110": [2.46, 3.25, 7.5]}}, {"charge": "−1", "unpaired_electrons": 0, "lowest_of_the_charges_tried_at_fermi_levels": "above 2.79 eV", "formation_energy_in_r2scan_ev": 9.9, "correction_included_in_hse06_ev": 0.11, "bonds_of_the_added_P": "Al at 2.23, Al at 2.25, Al at 2.35, Al at 2.46 Å", "unpaired_electrons_tried_in_either_method": [0], "starts": {"HSE06": 1, "r²SCAN": 8}, "largest_force_ev_per_angstrom": 0.043, "relaxed_positions_of_atoms_that_moved_over_0.15_angstrom": {"Al2": [5.02, 0.96, 7.71], "Al4": [3.41, 3.44, 9.53], "Al5": [0.48, 9.15, 6.84], "Al10": [8.17, 2.3, 9.49], "Al13": [0.45, 6.57, 5.07], "Al15": [5.4, 4.89, 0.39], "Al16": [1.55, 5.09, 7.57], "Al23": [2.86, 0.27, 9.37], "Al25": [1.22, 1.39, 7.41], "Al26": [5.02, 1.98, 0.43], "Al27": [2.77, 7.81, 8.9], "Al29": [6.2, 8.52, 6.62], "Al32": [3.6, 9.4, 6.91], "Al33": [5.47, 9.9, 9.77], "Al36": [2.68, 10.19, 2.01], "Al37": [9.56, 3.93, 7.27], "Al38": [4.53, 5.83, 7.37], "Al40": [4.58, 3.17, 5.85], "Al42": [9.71, 1.02, 5.81], "Al44": [6.33, 3.86, 8.29], "O46": [8.08, 3.54, 8.22], "O47": [0.7, 10.8, 6.24], "O49": [5.25, 10.15, 6.43], "O53": [8.87, 8.96, 3.56], "O55": [1.15, 0.8, 9.12], "O56": [1.9, 3.69, 10.58], "O60": [4.05, 3.65, 0.58], "O61": [2.34, 10.34, 0.38], "O64": [4.76, 7.63, 7.06], "O67": [3.42, 9.31, 5.04], "O69": [6.95, 5.76, 9.99], "O70": [4.49, 6.82, 3.95], "O72": [6.35, 0.16, 8.6], "O73": [6.34, 5.22, 7.05], "O76": [10.02, 2.2, 7.16], "O77": [5.28, 6.23, 12.09], "O78": [8.33, 10.57, 6.47], "O79": [3.25, 0.45, 7.46], "O80": [4.11, 1.65, 9.56], "O85": [2.82, 6.22, 8.02], "O86": [10.3, 8.01, 5.95], "O88": [4.09, 4.94, 5.86], "O89": [6.04, 8.37, 10.33], "O90": [5.14, 0.18, 0.64], "O99": [3.95, 9.44, 8.92], "O101": [10.48, 4.63, 8.81], "O103": [3.33, 7.39, -0.15], "O104": [0.44, 5.23, 6.2], "O105": [5.63, 2.54, 7.18], "O107": [4.8, 4.67, 8.93], "P110": [2.62, 3.15, 7.34]}}]}